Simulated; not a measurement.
{"reaction": "ReI → Re + I", "what": "Loss of I from rhenium monoiodide as a radical, in the gas", "about": "Each species is calculated as one uncharged molecule in vacuum, in its lowest form found, whatever its form in a real solid, liquid or vapour. Molecules are chosen to fill series, and some have never been made.", "series": ["Loss of I from MI as a radical, in the gas", "Loss of X from ReX as a radical, in the gas", "Loss of I from ReIₙ as a radical, in the gas"], "method": {"program": "The DFT code, in Gaussian basis sets, with all electrons and scalar relativity (X2C).", "structures": "Shapes, conformers and spins were searched with the learned potential OrbMol-v2. The lowest few of each spin were then relaxed in PBE0-D3(BJ), which also gave the harmonic vibrations. That used x2c-TZVPPall on C and H, and the energies' basis on other atoms.", "energies": "Single points on those structures, each with a search for lower electronic states, in x2c-TZVPPall (quadruple zeta from K on) with added diffuse functions, and with no counterpoise correction. Open shells are unrestricted, and so is a singlet where that lowers it. Each species has the spin that is lowest in ωB97M-V, which is the main method. ωB97M(2) is a double hybrid. Its second-order term can fail badly for a partly filled d shell, above all in the first row.", "CCSD(T)": "On restricted Hartree–Fock orbitals, in x2c-TZVPPall, plus MP2's change on going to x2c-QZVPPall with added diffuse functions. Hf to Hg instead have cc-pwCVTZ-PP and cc-pwCVQZ-PP, with core potentials. The valence is correlated, with any shells just under it, and the rest is frozen. It isn't extrapolated to a complete basis.", "thermal_terms": "An ideal gas at 1 bar, of rigid rotors with PBE0-D3(BJ)'s unscaled harmonic vibrations. The entropy of modes under about 100 cm⁻¹ is damped by Grimme's formula. Only one conformer counts, so entropies and free energies of floppy molecules are rough. All the methods share these terms, and the spin–orbit shift.", "charges_and_bond_orders": "Intrinsic charges and spin populations come from the DFT code's own form of intrinsic atomic orbitals, and bond orders are Wiberg–Mayer indices in similar orbitals.", "spin_orbit_coupling": "Its shift is that of self-consistent two-component PBE0, in a triple-zeta basis with spin–orbit core potentials on heavy atoms. A light degenerate radical has its first-order lowering instead, and a free F, Cl or Br atom has its hydride's shift plus that lowering (an atom's from the DFT code's built-in PBE atom)."}, "check_against_measurements": "On 30 measured transition metals' bond enthalpies (nearly all to F, Cl or methyl, and none of them to Zr or Hf), ωB97M-V is off by a mean of 18 kJ/mol (4.8%), and passes the marks that were set beforehand. Its changes between like molecules are 23% off, and 47 of the 49 clear ones have the right sign. The other methods' mean errors are PBE0-D3(BJ) 3.7%, r²SCAN-D4 6.2%, ωB97M(2) 5.3%, CCSD(T) 3.8% on 25. CCSD(T)'s leaves out 1 case with a free Cu atom or opposed spins, withheld by a rule made after this check showed that such values can be far off.", "check_of_the_search": "Of 139 random reactions that were searched again, with 2.5 times the effort and other random starts, 0 of 263 species and 2 of 32 saddles came out over 4 kJ/mol lower. The largest fall in a barrier was 41 kJ/mol (13%). The reaction enthalpies moved by a mean of 0.1 kJ/mol (0.04%). That leaves out 1 whose repeat hadn't ended.", "doubts": ["Some of these results are doubtful; see the notes after them."], "products_less_reactants": {"enthalpy_at_298_K_kJ_per_mol": {"ωB97M-V": 164.4, "PBE0-D3(BJ)": 223.1, "r²SCAN-D4": 243.2, "ωB97M(2)": 202.8, "CCSD(T)": 186.4}, "agreement": "The 5 values agree on its sign. They span 79 kJ/mol, or 48% of ωB97M-V's.", "its_parts_kJ_per_mol": {"ωB97M-V electronic energy": 191.4, "spin–orbit shift": -28.2, "PBE0-D3(BJ) zero-point energy": -1.0, "heating to 298 K": 2.1}, "PBE0-D3(BJ)_entropy_at_298_K_J_per_mol_K": 81, "ωB97M-V_Gibbs_energy_at_1_bar_kJ_per_mol": {"298 K": 140, "500 K": 123, "700 K": 106}, "D3(BJ)_dispersion's_part_of_PBE0's_value_kJ_per_mol": 4.7}, "the_broken_bond_in_PBE0-D3(BJ)": {"ligand": "I", "distances_Å": {"Re–I": 2.688}, "bond_order": 0.81, "relaxed_force_constant_N_per_m": 131, "ligand's_intrinsic_charge_e": -0.6, "ligand's_Bader_charge_e": -0.48, "electronic_energy_to_part_the_unrelaxed_fragments_kJ_per_mol": 248, "their_relaxation_afterwards_kJ_per_mol": {"the rest": 0, "the ligand": 0}}, "ceilings_on_the_rate": {"method": "A rough ceiling, as no path was searched: the equilibrium constant, times the rate at which the two products would rejoin if every collision of hard spheres 5 Å across did so, and at most kT/h. A barrier to rejoining, a change of spin or the need to line up makes the real rate lower, perhaps by powers of ten. It's the forward rate alone, in the high-pressure limit, so a small molecule at a reactor's pressure can be far slower, and a surface far faster. The rates aren't checked against measurements, and an error of 10 kJ/mol changes one 8-fold at 300 °C. The methods share their entropies, whose error can be tenfold too, and isn't in the spread.", "200 °C": {"log10_of_the_rate_per_s": {"ωB97M-V": -4.2, "PBE0-D3(BJ)": -10.7, "r²SCAN-D4": -12.9, "ωB97M(2)": -8.5, "CCSD(T)": -6.7}, "spread_across_methods_in_powers_of_ten": 8.7, "in_ωB97M-V": {"set_by": "the products' parting", "ΔH_kJ_per_mol": 165, "log10_of_the_prefactor_of_exp(−ΔH/RT)_per_s": 14.0}}, "300 °C": {"log10_of_the_rate_per_s": {"ωB97M-V": -1.1, "PBE0-D3(BJ)": -6.4, "r²SCAN-D4": -8.3, "ωB97M(2)": -4.6, "CCSD(T)": -3.1}, "spread_across_methods_in_powers_of_ten": 7.2, "in_ωB97M-V": {"set_by": "the products' parting", "ΔH_kJ_per_mol": 166, "log10_of_the_prefactor_of_exp(−ΔH/RT)_per_s": 14.0}}, "400 °C": {"log10_of_the_rate_per_s": {"ωB97M-V": 1.1, "PBE0-D3(BJ)": -3.4, "r²SCAN-D4": -5.0, "ωB97M(2)": -1.8, "CCSD(T)": -0.6}, "spread_across_methods_in_powers_of_ten": 6.1, "in_ωB97M-V": {"set_by": "the products' parting", "ΔH_kJ_per_mol": 166, "log10_of_the_prefactor_of_exp(−ΔH/RT)_per_s": 14.0}}}, "species": [{"species": "ReI", "name": "rhenium monoiodide", "formula": "IRe", "spin": "septet", "⟨S²⟩_in_ωB97M-V": 12.005, "spins_tried": ["singlet", "triplet", "quintet", "septet"], "electronic_energies_of_other_low_spins_over_this_one_kJ_per_mol": {"quintet": {"ωB97M-V": 2.2, "PBE0-D3(BJ)": 34.2, "r²SCAN-D4": 45.9, "ωB97M(2)": 20.9}}, "starts_relaxed": {"by the learned potential": 40, "by DFT, until clearly higher": 4}, "in_PBE0-D3(BJ)": {"bonds_to_the_centre": [{"ligand": "I", "count": 1, "distances_Å": {"Re–I": 2.688}, "bond_order": 0.81, "relaxed_force_constant_N_per_m": 131, "ligand's_intrinsic_charge_e": -0.6}], "centre's_charge_e": {"intrinsic": 0.6, "Bader": 0.48}, "centre's_intrinsic_spin_population": 5.6, "dipole_moment_D": 2.3, "highest_filled_level_eV": -5.68, "orbital_gap_eV": 2.54, "zero_point_energy_kJ_per_mol": 1.0, "entropy_at_298_K_J_per_mol_K": 288, "strongest_harmonic_infrared_bands_[cm⁻¹,km/mol]": [[171, 24]], "atoms_Å": "Re 0.000 0.000 0.000; I -1.639 -2.109 -0.300"}}, {"species": "Re", "name": "rhenium atom", "formula": "Re", "spin": "sextet", "⟨S²⟩_in_ωB97M-V": 8.764, "spins_tried": ["doublet", "quartet", "sextet"], "in_PBE0-D3(BJ)": {"centre's_intrinsic_spin_population": 5.0, "dipole_moment_D": 0.0, "highest_filled_level_eV": -5.36, "orbital_gap_eV": 3.55, "zero_point_energy_kJ_per_mol": 0.0, "entropy_at_298_K_J_per_mol_K": 189, "atoms_Å": "Re 0.000 0.000 0.000"}}, {"species": "I", "name": "iodine atom", "formula": "I", "smiles": "[I]", "spin": "doublet", "⟨S²⟩_in_ωB97M-V": 0.753}], "notes_on_the_results": {"doubts": ["In ωB97M-V the quintet of ReI is only 2 kJ/mol higher, which is too little to be sure of its spin."]}, "run_times": ["search over shapes, conformers and spins, with the learned potential OrbMol-v2 (2 atoms): 14 s on 4 vCPUs (AMD EPYC).", "PBE0-D3(BJ) relaxations and vibrations, in the DFT code, 3 runs (1 to 2 atoms): 6 to 916 s each on 4 vCPUs (AMD EPYC).", "single points in four functionals, with PBE0's charges and bond orders, in the DFT code, 4 runs (1 to 2 atoms): 7 to 223 s each on 4 vCPUs (AMD EPYC).", "PBE0 single points without and with spin–orbit coupling, in the DFT code, 3 runs (1 to 2 atoms): 4 to 28 s each on 4 vCPUs (AMD EPYC).", "CCSD(T) in a triple-zeta basis, and MP2 in a quadruple-zeta one, in the DFT code (2 atoms): 30 s on 8 vCPUs (AMD EPYC).", "CCSD(T) in a triple-zeta basis, and MP2 in a quadruple-zeta one, in the DFT code, 2 runs (1 atoms): 5 to 14 s each on 4 vCPUs (AMD EPYC).", "PBE0-D3(BJ) single points of the two unrelaxed fragments, in the DFT code (1 atoms): 9 s on 4 vCPUs (AMD EPYC)."]}